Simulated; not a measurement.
{"formula": "Ti2Ni2Pd", "space_group": "P4/mbm", "property": "optical response and colour of a metal", "method": {"name": "r²SCAN", "program": "dft", "known_error": "In our tests on 21 metals, its reflectance near 633 nm missed the measured one by 4 percentage points in the median, but by 19 to 28 in copper, TiN and AuAl₂, and in an earlier test by 38 in VN."}, "notes": ["The spectrum is that of independent particles, without local fields or spin–orbit coupling. The free electrons' damping isn't calculated, but taken as 0.1 eV. The transitions between bands are smeared by 0.1 eV, and their lifetimes, which would smooth peaks and dips, are left out.", "A reflectance is a flat surface's at normal incidence, and the colour is that of its mirror reflection in daylight. They and ε are means over polarisations. The film is free-standing and has that mean ε, and the sunlight is AM1.5G. The sphere is far smaller than the wavelength, and a value for a range is a mean over photon energy. The dip is the lowest clear local minimum from 390 to 750 nm, and its place is only rough.", "The lowest plasmon is taken as the first energy at which ε₁ rises through zero with an ε₂ under 2, or under 5 if that zero is sharp. The strongest peak of energy loss can lie far higher. Over 8 eV ε₁ often grazes zero, so the plasmon can be many eV wide, and another zero could have counted. Its energy hasn't been tested against measurement."], "values": {"unscreened_plasma_energy_of_free_electrons_eV": 2.81, "least_unscreened_plasma_energy_over_polarisations_eV": 2.28, "polarisation_of_plasmon_and_onset": "along c", "lowest_plasmon_eV": 11.14, "interband_onset_eV": null, "reflectance_percent": {"450 nm": 56, "550 nm": 51, "633 nm": 49, "650 nm": 48}, "permittivity_at_633_nm": {"ε1": 9.5, "ε2": 21}, "dip_in_reflectance": {"wavelength_nm": 660, "reflectance_percent": 48}, "interband_ε2": {"0.5 eV": 78, "0.75 eV": 74, "1 eV": 50, "1.25 eV": 29, "1.5 eV": 21, "2 eV": 21, "3 eV": 24, "5 eV": 8.8}, "colour_CIELAB": {"L*": 77, "a*": 0, "b*": -5, "C*": 5}, "sunlight_absorbed_by_an_opaque_piece_percent": 42, "daylight_through_a_10_nm_film_percent": 19, "width_of_hyperbolic_range_eV": 0.0, "absorption_of_a_small_sphere_in_water_um2_per_um3": {"400 to 700 nm": 9.5, "700 to 1350 nm": 5.1}, "mean_interband_ε2_from_800_to_2500_nm": 50}, "structure": {"cell": {"a": 6.811, "c": 2.911}, "sites": [["Ti", "4g", 0.1713, 0.6713, 0], ["Ni", "4h", 0.3728, 0.8728, 0.5], ["Pd", "2b", 0, 0, 0.5]], "relaxed_in": "r²SCAN", "starting_structure": "a calculated one from the Alexandria database"}, "ground_state": {"method": "r²SCAN", "program": "dft", "energy_above_hull_meV_per_atom": 0, "magnetic_order": "none"}, "notes_on_the_results": {"notes": ["The free electrons' plasma energy is 2.81 eV (2.3 across c and 3.6 along c). The plasmon is given for light polarised along c, where the crystal conducts best. That polarisation's ε₁ first rises through zero at 0.35 eV, but with an ε₂ of 145 that is too damped to count as a plasmon. The lowest zero that is sharp, or has little loss, is the plasmon at 11.14 eV.", "Up to 8 eV, the mean ε₂ of the transitions between bands has a local peak of 27 at 2.6 eV. For light polarised along c, the ε₂ of the transitions between bands is already over 1 at 0.3 eV, the lowest energy that is looked at, so no onset is given. A clear window, in which it stays under 1 just above the plasmon, is looked for only where the plasmon lies under 5 eV.", "At 633 nm, depending on the polarisation, it reflects 52% across c and 43% along c, a contrast of 9 points.", "The absorption of a small sphere of it in water has no strong, clear peak between 0.5 and 5 eV, but rises to 55 μm² per μm³ by 5 eV. The sphere's plasmon needs ε₁ near −3.5 and a small ε₂.", "From 1.19 eV to 1.76 eV, ε₁ is negative for one polarisation and positive for another, and that is the widest of several such stretches. But to count as hyperbolic it has to be larger in size than ε₂ in both, and no such range is 0.05 eV wide. Within that stretch it comes nearest at 1.62 eV, where ε is 6.9 + 22i across c and −5.1 + 16i along c."]}, "run_times": {"this_property": ["r²SCAN single point with independent-particle optics (10 atoms, 450 k-points, 225-point k-mesh for the optics, 173 bands, k·p interpolation between the k-points): 97 s on 4 vCPUs (AMD EPYC)."]}}